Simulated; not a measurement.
{"material": "amorphous SiO₂/largely crystalline HfO₂ with an oxide layer of 75% Ga and 25% Mo", "family": "dipole layers between amorphous silica and largely crystalline hafnia", "design": {"dopant": "Mo", "codopant": "Ga", "share": 75}, "added_cations_1e14_per_cm2": {"Ga": 5.44, "Mo": 1.81}, "method": "Learned potentials made this structure. NEP89 quenched the two films, and PET-MAD relaxed them, and then, with every mass set to 25 u, melted the middle of the stack at 5000 K, held it at 3200 K for 4.5 ps, cooled it to 1400 K in 9 ps and then to 100 K, and relaxed it. r²SCAN at 500 eV (PAW, Γ point, dipole correction) then relaxed it for up to 12 steps, towards 0.12 eV/Å. Atoms tagged 0 stayed where the potentials put them, and those tagged 2 moved as one body. The undoped stacks' and crystalline oxides' values were calculated beforehand in the DFT code, with the same PAW files. A threshold shift is the vacuum step of a blank, which is the same stack with a layer of HfO₂, less this stack's.", "check_against_measurements": "This method missed its check: for six elements, differences between mean shifts were 0.32 V off, where 0.25 was allowed and predicting no change gives 0.44. That supports a large change's direction, and not its size. The other quantities are unchecked. No measured shift was compared for Ga. No measured shift was compared for Mo.", "limits": "There is no silicon channel, gate metal or fixed charge, and the layer was put at the interface by hand. The potentials have no explicit long-range electrostatics. PET-MAD's energies favour large dipoles more than r²SCAN's do, so it probably exaggerates differences between layers. The slab's free faces can set its gap. The melt's height is fixed by an assumed volume for each oxide, which the added thickness mostly repeats.", "note": "This is one small glass. Its step scatters from glass to glass by 0.6 to 1.2 V, depending on the layer, so only the mean of many is a prediction. A state's shares are as the DFT code divides it among the atoms, and another division would give other shares.", "zero_of_the_shifts": "The blank only adds HfO₂ to HfO₂, which should shift nothing, yet its vacuum step lies 0.26 ± 0.05 V from that of the stack with no layer, for an unknown cause. So the zero of these shifts is unsure by about that much, and those from the blank were mostly more negative than the measured ones.", "threshold_shift_of_all_cells_V": {"mean": 0.204, "standard_error": 0.068, "cells": 126, "mean_from_the_stack_with_no_layer": 0.467}, "r2SCAN": {"vacuum_step_hafnia_less_silica_eV": -1.433, "slab_gap_eV": 3.012, "highest_filled_state_shares": {"Si": 0.0, "O": 0.95, "Hf": 0.05, "Ga": 0.0, "Mo": 0.0}, "lowest_empty_state_shares": {"Si": 0.0, "O": 0.39, "Hf": 0.01, "Ga": 0.03, "Mo": 0.57}, "threshold_shift_V": -0.093, "largest_force_left_eV_per_angstrom": 1.451, "dopants": {"Ga": {"effective_coordination_number": 3.71, "oxygen_bond_angstrom": 1.834, "share_of_its_oxygens_on_Si": 0.5, "share_of_its_oxygens_on_Hf": 0.33}, "Mo": {"effective_coordination_number": 3.82, "oxygen_bond_angstrom": 1.782, "share_of_its_oxygens_on_Si": 0.12, "share_of_its_oxygens_on_Hf": 0.5}}, "Si_O_Si_bridges": 43, "oxygens_on_one_Si": 10, "O_O_bonds": 0}, "structure_from_the_learned_potentials": {"cell_angstrom": [10.5, 10.5, 29.0], "elements": "Si Si O O Si O Si O Si Si O O O O O O Si O O Si O O Si O O O O O Si O O O O Si O O Si Si O O Si O Si Si O O Si Si O O O O O O Si O O O O O O O Si O O Si O Si Si O O Si O O O Hf Hf O Hf Hf O Hf Hf O O O O O O Hf O O O O O O O O O Hf Hf O O O Hf Hf O O O Hf O O O O Hf O Hf O O Hf Hf O Hf Hf Hf Hf O O O O O Hf O Hf O O O O O Hf O O O Hf O O O Ga Ga O Mo Ga O O O Ga O O O O Mo O O O O Ga Ga", "tags": "10101111000111100010000110110000000110011110001110101001110001100001000111221222111212212211122122212112111212222121112212112121112222112121112211111111111111111111111", "positions_angstrom": [[1.998, 6.628, 13.579], [3.743, 7.962, 6.1], [0.465, 6.651, 12.975], [6.683, 7.696, 7.995], [9.833, 7.489, 12.197], [1.354, 8.025, 9.318], [6.356, 9.715, 11.996], [2.698, 5.615, 9.166], [7.82, 4.75, 7.153], [2.595, 2.684, 7.429], [5.491, 1.182, 6.266], [9.546, 3.636, 12.932], [6.52, 6.781, 10.435], [1.304, 0.343, 14.235], [5.614, 10.141, 10.637], [7.615, 5.301, 8.671], [2.109, 6.927, 8.409], [10.08, 1.79, 8.266], [5.958, 8.22, 12.505], [6.416, 6.373, 8.879], [4.412, 10.348, 8.228], [3.906, 3.559, 7.749], [4.159, 0.345, 6.692], [6.565, 9.413, 16.253], [6.245, 5.545, 12.631], [9.396, 4.462, 6.99], [2.623, 2.874, 11.955], [4.037, 1.553, 10.249], [6.806, 7.455, 6.383], [1.114, 6.364, 7.277], [6.284, 1.548, 8.763], [2.072, 2.208, 8.866], [2.573, 7.153, 5.248], [4.028, 4.717, 8.87], [5.128, 5.672, 8.217], [10.138, 3.015, 10.421], [10.272, 8.372, 9.451], [6.64, 1.864, 7.197], [7.368, 5.939, 6.128], [2.814, 5.427, 12.804], [9.062, 2.787, 11.658], [7.329, 4.32, 15.092], [9.378, 10.159, 11.536], [9.496, 8.738, 6.455], [3.752, 9.564, 5.8], [1.523, 3.654, 6.756], [2.803, 1.39, 11.309], [0.59, 1.986, 9.565], [4.7, 4.246, 10.269], [0.493, 5.216, 5.06], [8.334, 7.004, 12.617], [6.892, 3.44, 6.92], [10.25, 4.47, 15.734], [9.544, 8.254, 8.016], [1.056, 6.641, 5.685], [7.87, 9.606, 11.507], [9.954, 9.866, 10.025], [1.303, 1.018, 10.719], [3.296, 7.754, 7.664], [2.926, 1.389, 6.539], [8.011, 1.134, 6.8], [6.27, 0.137, 13.366], [3.171, 3.852, 13.105], [10.473, 7.84, 5.503], [5.292, 7.533, 5.767], [9.605, 1.288, 6.772], [10.063, 10.273, 6.39], [5.109, 0.644, 9.475], [0.107, 3.94, 6.052], [7.954, 8.522, 5.913], [10.096, 2.412, 5.663], [6.816, 6.928, 12.018], [5.628, 3.996, 18.268], [8.052, 0.481, 18.249], [1.854, 3.957, 22.123], [8.573, 0.456, 23.505], [6.934, 2.204, 18.552], [4.572, 7.461, 21.929], [3.326, 0.458, 23.514], [5.987, 2.207, 22.404], [8.127, 7.44, 18.215], [1.637, 9.174, 18.502], [1.537, 2.076, 18.564], [9.824, 3.96, 21.919], [2.781, 0.419, 18.332], [9.823, 0.459, 21.923], [4.622, 2.211, 23.881], [5.678, 9.184, 20.195], [4.572, 0.462, 21.927], [0.74, 5.708, 22.405], [2.594, 4.721, 17.158], [8.359, 9.196, 20.01], [8.368, 2.215, 20.042], [9.821, 7.459, 21.92], [1.853, 7.46, 22.124], [6.168, 1.617, 15.935], [9.871, 2.21, 23.879], [7.431, 9.209, 23.928], [7.43, 5.704, 23.934], [6.919, 9.2, 18.48], [5.987, 9.208, 22.407], [8.126, 3.951, 18.244], [5.582, 0.479, 18.333], [2.18, 2.208, 23.94], [9.497, 7.475, 19.804], [9.443, 0.436, 19.808], [5.748, 5.728, 20.254], [2.181, 9.208, 23.939], [0.424, 9.234, 20.214], [3.325, 7.458, 23.516], [7.102, 0.458, 22.113], [4.572, 3.965, 21.929], [1.852, 0.458, 22.126], [5.664, 7.403, 18.263], [0.74, 2.208, 22.408], [5.706, 2.229, 20.246], [7.0, 5.71, 18.575], [3.165, 9.065, 19.899], [9.872, 9.204, 23.879], [8.576, 7.454, 23.506], [9.514, 3.95, 19.813], [7.429, 2.205, 23.928], [4.253, 0.43, 19.756], [4.348, 7.43, 19.731], [0.739, 9.207, 22.408], [1.582, 5.76, 18.635], [7.103, 3.958, 22.114], [2.971, 7.337, 17.883], [0.403, 2.108, 20.264], [3.18, 2.446, 19.702], [7.099, 7.456, 22.121], [3.325, 3.958, 23.515], [9.871, 5.705, 23.876], [8.575, 3.955, 23.504], [8.399, 5.705, 20.047], [0.276, 0.43, 18.258], [4.622, 5.709, 23.891], [0.402, 5.723, 20.318], [2.179, 5.708, 23.935], [4.453, 3.983, 19.853], [0.435, 7.415, 18.369], [0.566, 3.952, 18.495], [4.624, 9.21, 23.885], [5.985, 5.706, 22.412], [4.841, 3.646, 13.175], [3.188, 5.629, 19.856], [10.129, 9.079, 12.515], [1.492, 4.114, 15.714], [5.908, 3.951, 11.567], [9.778, 7.31, 10.574], [5.821, 0.108, 15.198], [2.782, 9.823, 13.717], [1.24, 9.387, 16.467], [3.321, 0.251, 12.303], [7.488, 3.089, 11.338], [8.996, 4.162, 14.543], [2.699, 8.061, 13.462], [9.448, 0.542, 15.651], [1.282, 2.129, 16.499], [1.97, 6.196, 15.159], [0.622, 0.477, 15.869], [9.283, 1.183, 11.993], [4.998, 6.003, 15.546], [4.067, 10.277, 15.098], [2.648, 3.416, 14.542], [3.434, 6.255, 16.336], [5.791, 4.887, 14.389]]}, "structure_after_r2SCAN": {"cell_angstrom": [10.5, 10.5, 29.0], "elements": "Si Si O O Si O Si O Si Si O O O O O O Si O O Si O O Si O O O O O Si O O O O Si O O Si Si O O Si O Si Si O O Si Si O O O O O O Si O O O O O O O Si O O Si O Si Si O O Si O O O Hf Hf O Hf Hf O Hf Hf O O O O O O Hf O O O O O O O O O Hf Hf O O O Hf Hf O O O Hf O O O O Hf O Hf O O Hf Hf O Hf Hf Hf Hf O O O O O Hf O Hf O O O O O Hf O O O Hf O O O Ga Ga O Mo Ga O O O Ga O O O O Mo O O O O Ga Ga", "tags": "10101111000111100010000110110000000110011110001110101001110001100001000111221222111212212211122122212112111212222121112212112121112222112121112211111111111111111111111", "positions_angstrom": [[1.817, 6.296, 13.401], [3.743, 7.962, 6.1], [0.252, 6.274, 12.874], [6.683, 7.696, 7.995], [9.69, 7.212, 12.113], [1.314, 7.976, 9.357], [6.169, 9.534, 11.978], [2.701, 5.615, 9.162], [7.82, 4.75, 7.153], [2.595, 2.684, 7.429], [5.491, 1.182, 6.266], [9.528, 3.43, 12.99], [6.432, 6.706, 10.443], [0.894, 0.007, 13.942], [5.63, 9.994, 10.546], [7.615, 5.301, 8.671], [2.109, 6.927, 8.409], [10.08, 1.79, 8.266], [5.787, 8.037, 12.496], [6.416, 6.373, 8.879], [4.412, 10.348, 8.228], [3.906, 3.559, 7.749], [4.159, 0.345, 6.692], [5.816, 8.762, 15.728], [6.054, 5.357, 12.623], [9.396, 4.462, 6.99], [2.462, 2.567, 11.873], [4.066, 1.451, 10.278], [6.806, 7.455, 6.383], [1.114, 6.364, 7.277], [6.284, 1.548, 8.763], [2.072, 2.208, 8.866], [2.573, 7.153, 5.248], [4.028, 4.717, 8.87], [5.128, 5.672, 8.217], [10.168, 2.9, 10.48], [10.214, 8.264, 9.467], [6.64, 1.864, 7.197], [7.368, 5.939, 6.128], [2.648, 5.091, 12.656], [9.057, 2.616, 11.677], [7.2, 4.156, 14.949], [9.243, 9.971, 11.597], [9.496, 8.738, 6.455], [3.752, 9.564, 5.8], [1.523, 3.654, 6.756], [2.731, 1.136, 11.17], [0.589, 1.908, 9.547], [4.654, 4.18, 10.255], [0.493, 5.216, 5.06], [8.187, 6.775, 12.571], [6.892, 3.44, 6.92], [10.193, 4.287, 15.671], [9.544, 8.254, 8.016], [1.056, 6.641, 5.685], [7.726, 9.499, 11.743], [9.765, 9.703, 10.079], [1.254, 0.78, 10.532], [3.296, 7.754, 7.664], [2.926, 1.389, 6.539], [8.011, 1.134, 6.8], [5.807, -0.035, 13.282], [3.033, 3.551, 12.992], [10.473, 7.84, 5.503], [5.292, 7.533, 5.767], [9.605, 1.288, 6.772], [10.063, 10.273, 6.39], [5.143, 0.589, 9.462], [0.107, 3.94, 6.052], [7.954, 8.522, 5.913], [10.096, 2.412, 5.663], [6.653, 6.742, 12.035], [4.468, 3.19, 17.828], [6.864, -0.285, 17.778], [0.576, 3.229, 21.574], [7.295, -0.272, 22.955], [5.734, 1.494, 18.062], [3.294, 6.734, 21.38], [2.049, -0.27, 22.965], [4.71, 1.48, 21.855], [6.798, 6.714, 17.712], [0.44, 8.454, 18.002], [0.356, 1.367, 18.121], [8.546, 3.232, 21.369], [1.589, -0.3, 17.778], [8.545, -0.269, 21.373], [3.345, 1.483, 23.331], [4.447, 8.442, 19.663], [3.294, -0.266, 21.377], [-0.538, 4.98, 21.855], [2.042, 4.051, 17.053], [7.141, 8.459, 19.512], [7.183, 1.498, 19.51], [8.543, 6.731, 21.37], [0.575, 6.732, 21.575], [5.622, 1.193, 15.899], [8.593, 1.483, 23.329], [6.153, 8.481, 23.379], [6.152, 4.976, 23.384], [5.736, 8.49, 18.005], [4.709, 8.48, 21.857], [6.956, 3.217, 17.68], [4.374, -0.308, 17.727], [0.902, 1.48, 23.39], [8.245, 6.719, 19.248], [8.26, -0.295, 19.257], [4.482, 5.032, 19.667], [0.903, 8.481, 23.39], [-0.814, 8.537, 19.658], [2.047, 6.73, 22.967], [5.824, -0.27, 21.564], [3.295, 3.238, 21.38], [0.574, -0.27, 21.577], [4.231, 6.684, 17.666], [-0.538, 1.48, 21.859], [4.442, 1.435, 19.706], [5.743, 4.922, 17.949], [1.916, 8.419, 19.447], [8.594, 8.476, 23.33], [7.298, 6.726, 22.956], [8.303, 3.242, 19.251], [6.151, 1.478, 23.378], [3.063, -0.269, 19.2], [3.012, 6.748, 19.306], [-0.539, 8.479, 21.858], [0.35, 5.085, 17.985], [5.825, 3.23, 21.565], [1.692, 6.674, 17.526], [-0.833, 1.369, 19.746], [1.967, 1.697, 19.242], [5.821, 6.728, 21.571], [2.047, 3.23, 22.966], [8.593, 4.977, 23.326], [7.298, 3.227, 22.954], [7.165, 4.955, 19.474], [-0.9, -0.209, 17.636], [3.344, 4.981, 23.341], [-0.831, 5.038, 19.706], [0.901, 4.981, 23.386], [3.125, 3.341, 19.264], [-0.844, 6.732, 17.783], [-0.578, 3.222, 17.977], [3.346, 8.483, 23.336], [4.707, 4.978, 21.862], [4.708, 3.361, 13.051], [1.867, 4.979, 19.462], [10.001, 8.788, 12.466], [1.171, 3.33, 15.537], [5.854, 3.764, 11.508], [9.674, 7.109, 10.484], [5.173, -0.257, 15.005], [2.318, 9.482, 13.358], [0.15, 8.698, 15.896], [3.146, -0.113, 12.071], [7.487, 2.978, 11.343], [8.872, 4.11, 14.471], [2.4, 7.745, 13.074], [8.742, -0.004, 14.795], [0.479, 1.603, 16.062], [1.899, 5.968, 14.956], [-0.168, -0.117, 15.386], [9.257, 1.017, 11.993], [4.767, 5.172, 15.729], [3.44, 9.986, 14.842], [2.53, 3.065, 14.428], [3.042, 5.649, 16.286], [5.601, 4.524, 14.319]]}, "run_times": ["melt and quench of 2 cells with the learned potential PET-MAD, 64 runs (167 atoms): 2,276 to 6,122 s each on 4 vCPUs (AMD EPYC, Intel Xeon).", "r²SCAN relaxation, 128 runs (167 atoms): 87 to 890 s each on 16 vCPUs (AMD EPYC, Intel Xeon).", "HSE06 single point, 4 runs (167 atoms): 673 to 1,024 s each on 16 vCPUs (AMD EPYC, Intel Xeon)."]}